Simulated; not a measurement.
{"step": "AlH2(CH2CHCH2)* → AlH2* + CH2CHCH2*", "face": "IrAl(110)", "about": "Part of a network of reactions for the thermal atomic layer deposition of IrAl on itself. The slab was cut from the crystal at rev-vdW-DF2's lattice (a = 3.006 Å), and is 6.5 Å thick, with its lowest 50% of atoms held and Al and Ir outermost. In rev-vdW-DF2 it had the lowest surface energy, by only 1 to 3%, of 8 endings of 5 low-index faces that aren't polar, each in its smallest cell, at chemical potentials midway between those of the film's equilibria with its two neighbouring solids. In rev-vdW-DF2's tests of this slab with Cl, CO and an adatom, a finer k-mesh than the energies' moved an energy of adsorption by up to 0.04 eV (2.2%), a wider cell (where the site was the same) by 0.02 eV (1.0%), and more held layers by 0.08 eV (4.1%), where the percentages are of those energies' mean size.", "method": "Plane-wave PAW DFT in our DFT code. rev-vdW-DF2 made the structures and vibrations, from starts that learned potentials proposed, and r²SCAN+rVV10, optB88-vdW and RPBE are single points on those structures. optB88-vdW is close kin to rev-vdW-DF2, so their agreement shows little, and RPBE has no dispersion, so it binds large fragments too weakly. A star marks what is adsorbed. Each fragment is alone in its cell on a clean face, where a film that grows is crowded and rough. Energies are electronic, with no zero-point energy unless they say so. The slab is Al32Ir32, with its lowest 32 atoms held, in a cell of 1.02 nm² by 25 Å, with a dipole correction. Its k-mesh is 2×2 shifted for structures and 3×3 for energies, which are extrapolated from a Gaussian smearing of 0.2 eV. Each energy had a search for lower electronic states. rev-vdW-DF2's also tested for a magnet, and the other methods have spin only where it found one. Wavenumbers are with the slab held still, so by the reduced mass the stretch of a bond to one of its atoms is too low, by up to about half where that atom is much the lighter. Reactants and products are each at their lowest found, and apart, from runs that aren't among those timed here. Free molecules and solids were relaxed in rev-vdW-DF2 too, in cells and meshes of their own, and each method has one cutoff for them and the slab. Atoms count as bonded within 1.22 times the sum of their covalent radii plus 0.1 Å, and hollows of different stacking aren't told apart.", "search": "The learned potential PET-MAD began 64 scans, and refined the lowest. Another learned potential climbed from 32 copies of the lowest tops. A second search began from a low pose of AlH2(CH2CHCH2)* that DFT had relaxed, and DFT also tried pulling that apart. DFT tried 3 of the lowest paths, and a lower one may exist. Moves between sites and conformers are taken to be faster than the step. One calculator jumped between all these structures, which is the likely cause of any warning on its trajectory's energy.", "known_errors": ["Against 15 barriers of small molecules on Ru, Rh, Ir and NiAl, derived from measurements (three are those of functionals that match molecular beams, one of them RPBE), the mean absolute error was 0.41 eV (46% of the mean size) in rev-vdW-DF2, 0.50 (55%) in r²SCAN+rVV10, 0.35 (39%) in optB88-vdW and 0.16 (18%) in RPBE. On average rev-vdW-DF2 put the 7 from the gas 0.56 eV (77%) too low, the 5 splittings on the surface 0.29 eV (31%) too low and the 3 recombinations 0.28 eV (22%) too high. In rev-vdW-DF2, 29 differences between them of over 0.2 eV (0.87 on average) were 58% off, and 86% had the right sign. So rev-vdW-DF2 missed our pass mark (0.2 eV and 25%, with differences under 50% off and 85% right in sign). RPBE met it. Trends between faces are barely tested. No measured case had a halogen, a precursor or a large ligand, or was on Mo or a silicide.", "In all 26 whole reactions that were checked against tabulated enthalpies (of metal halides, carbonyls and RuO₄), all four methods put the way from the gaseous precursor to the film too far uphill, by a mean 1.6 to 1.9 eV a molecule (47% to 57% of the mean size). Their spread doesn't show this error, and how it's shared among the steps is unknown.", "A random 162 steps were searched again on PET-MAD alone, about three times as hard and from another seed. In rev-vdW-DF2 its top was over 0.1 eV lower (about 14% of a typical barrier) in 24, and that much higher in 11. Only 10 of the lower ones were converged saddles that lead to the products, and those were at most 0.5 eV lower.", "As a test of the program alone, VASP made r²SCAN+rVV10 single points on the same structures for 1099 steps of smaller fragments without spin. Its barriers differed from our DFT code's by a mean 0.004 eV (0.6% of their mean size), and by at most 0.03."], "outcome": "The top is a saddle that was converged on DFT's forces, with a negative curvature along its mode. DFT relaxations from its two sides gave the structures before and after it. Those could stop at 0.05 eV/Å, so either may be a shelf and no true minimum. The Al–C distance is already 2.64 Å in the minimum before this saddle, which is past what counts as a bond. ", "top_above_the_reactants_eV": {"r²SCAN+rVV10": 1.53, "optB88-vdW": 1.3, "RPBE": 1.78}, "top_above_the_free_molecule_eV": {"r²SCAN+rVV10": -2.73, "optB88-vdW": -2.26, "RPBE": -1.18, "signs": "agree"}, "reaction_energy_eV": {"rev-vdW-DF2": -0.38, "r²SCAN+rVV10": -0.37, "optB88-vdW": -0.29, "RPBE": -0.04, "range": "0.34 eV, 126% of their mean size (0.09 eV without RPBE)", "signs": "agree"}, "rates": {"about": "By transition-state theory, at kT/h over the highest in free energy of the top and the two sides, with no tunnelling, diffusion or count of equivalent paths. Where two fragments meet, a constant is per site, and is to be multiplied by both coverages. The adsorbate's atoms vibrate harmonically on a rigid slab, with imaginary modes and those under 50 cm⁻¹ raised to that, which understates the entropy of what is loosely bound.", "°C": [200, 300, 400], "forward": {"rev-vdW-DF2_zero_point_change_to_the_top_eV": -0.02, "rev-vdW-DF2_prefactor_over_the_top_at_300_°C_per_s": "1.3e+11", "log10_rate_constant_per_s": {"rev-vdW-DF2": [-2.8, -0.4, 1.3], "r²SCAN+rVV10": [-4.9, -2.2, -0.2], "optB88-vdW": [-2.5, -0.1, 1.5], "RPBE": [-7.6, -4.3, -2.1], "range": [5.1, 4.2, 3.6], "range_without_RPBE": [2.4, 2.1, 1.7]}}, "backward": {"rev-vdW-DF2_zero_point_change_to_the_top_eV": -0.03, "rev-vdW-DF2_prefactor_over_the_top_at_300_°C_per_s": "1.4e+12", "log10_rate_constant_per_s": {"rev-vdW-DF2": [-5.8, -2.6, -0.4], "r²SCAN+rVV10": [-7.7, -4.3, -1.8], "optB88-vdW": [-4.5, -1.6, 0.5], "RPBE": [-6.9, -3.6, -1.3], "range": [3.2, 2.7, 2.3], "range_without_RPBE": [3.2, 2.7, 2.3]}}, "from_the_gas": {"about": "Of an ideal gas that is trapped at every collision, and then either leaves or takes this step, on 15 sites a nm².", "collisions_per_site_and_s_at_10_Pa": [9600.0, 8800.0, 8100.0], "log10_chance_per_collision": {"rev-vdW-DF2": [0.0, 0.0, 0.0], "r²SCAN+rVV10": [0.0, 0.0, 0.0], "optB88-vdW": [0.0, 0.0, 0.0], "RPBE": [0.0, 0.0, 0.0], "range": [0.0, 0.0, 0.0], "range_without_RPBE": [0.0, 0.0, 0.0]}}}, "in_rev-vdW-DF2": {"apart": {"AlH2(CH2CHCH2)*": "Al to 2 Al and 2 Ir; H to 1 Ir (×2)", "AlH2*": "Al to 2 Al and 2 Ir; H to 1 Ir", "CH2CHCH2*": "C to 1 Ir (×3)"}, "along_the_path": {"before": {"eV_against_the_top_on_the_structures_mesh": -0.67, "parting_Al1–C7_Å": 2.64, "bonded": "Al to 2 Al and 2 Ir; C to 1 Ir (×3); H to 1 Al"}, "top": {"eV_against_the_top_on_the_structures_mesh": 0.0, "parting_Al1–C7_Å": 3.52, "bonded": "Al to 2 Al and 2 Ir; C to 1 Ir (×2); C to 1 Al; H to 1 Al"}, "after": {"eV_against_the_top_on_the_structures_mesh": -0.41, "parting_Al1–C7_Å": 4.95, "bonded": "Al to 2 Al and 2 Ir; C to 1 Ir; C to 1 Al and 1 Ir (×2); H to 1 Al"}}, "at_the_top": {"bonds_to_the_slab_Å": {"Al1–Ir(s)": [2.44, 2.68], "Al1–Al(s)": [2.64, 3.11], "C2–Ir(s)": [2.2], "C5–Ir(s)": [2.25], "C7–Al(s)": [2.14], "H11–Al(s)": [1.8]}, "own_bonds_Å": {"C2–C5": 1.43, "C5–C7": 1.48, "Al1–H10": 1.59, "Al1–H11": 1.75}, "bader_charge_e": -0.07, "bader_charges_e": {"Al1": 2.02, "C2": -0.13, "C5": -0.1, "C7": -0.47}, "work_function_eV": {"clean": 5.22, "with_it": 4.78}, "d_band_centre_of_the_bonded_atoms_when_clean_eV": -1.69, "largest_move_of_a_slab_atom_Å": 0.16, "wavenumbers_cm-1": "106i 114 129 152 194 292 320 376 405 417 458 471 504 600 791 871 909 915 975 992 1151 1172 1179 1282 1321 1383 1425 1860 2968 2984 2985 3035 3061", "structure_Å": "Al1 0.00 0.00 1.85; C2 -3.53 -3.49 2.03; H3 -4.37 -4.10 2.38; H4 -3.57 -2.45 2.37; C5 -2.25 -4.12 1.95; H6 -2.20 -5.18 2.23; C7 -0.98 -3.37 2.06; H8 -0.18 -3.87 2.62; H9 -1.13 -2.35 2.43; H10 -0.53 0.16 3.35; H11 1.24 -1.23 1.89; Al(s) 1.47 -1.32 0.10; Al(s) -2.14 1.22 -0.03; Ir(s) 0.50 1.22 -0.20; Ir(s) -1.26 -1.21 -0.18; Ir(s) -3.06 -3.76 -0.11; Al(s) -0.29 -3.72 0.07"}}, "notes": ["No barrier was sought between the gas and its adsorbed state."], "notes_on_the_results": {"doubts": ["AlH2* is 0.77 eV higher in rev-vdW-DF2 in the lowest pose found with no bond past the usual limit."]}, "run_times": ["a search for a fragment's poses with the learned potential PET-MAD (75 atoms): 446 s on 16 vCPUs (AMD EPYC).", "a search for a step's saddles with the learned potential PET-MAD, 2 runs (75 atoms): 1,400 to 1,930 s each on 16 vCPUs (AMD EPYC).", "rev-vdW-DF2 search for a saddle and its ends in our DFT code, with the learned potential PET-MAD choosing the steps, 5 runs (75 atoms): 228 to 1,702 s each on 16 vCPUs (AMD EPYC, Intel Xeon).", "rev-vdW-DF2 relaxation of a slab in our DFT code (64 atoms): 18 s on 16 vCPUs (AMD EPYC).", "rev-vdW-DF2 single point on a slab in our DFT code, with a search for lower electronic states, 3 runs (64 to 75 atoms): 13 to 220 s each on 16 vCPUs (AMD EPYC).", "r²SCAN+rVV10 single point on a slab in our DFT code, with a search for lower electronic states, 2 runs (64 to 75 atoms): 79 to 96 s each on 16 vCPUs (AMD EPYC).", "optB88-vdW single point on a slab in our DFT code, with a search for lower electronic states, 2 runs (64 to 75 atoms): 30 to 53 s each on 16 vCPUs (AMD EPYC, Intel Xeon).", "RPBE single point on a slab in our DFT code, with a search for lower electronic states, 2 runs (64 to 75 atoms): 19 to 54 s each on 16 vCPUs (AMD EPYC).", "searches for saddles and their ends with a learned potential, and not DFT (75 atoms): 17 s on one shared H100.", "rev-vdW-DF2 force constants of an adsorbate by finite differences in our DFT code, 2 runs (75 atoms): 308 to 1,035 s each on 16 vCPUs (AMD EPYC, Intel Xeon)."]}